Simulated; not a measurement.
{"formula": "Nb2VFe", "space_group": "P4/mmm", "property": "optical response and colour of a metal", "method": {"name": "r²SCAN", "program": "dft", "known_error": "In our tests on 21 metals, its reflectance near 633 nm missed the measured one by 4 percentage points in the median, but by 19 to 28 in copper, TiN and AuAl₂, and in an earlier test by 38 in VN."}, "notes": ["The spectrum is that of independent particles, without local fields or spin–orbit coupling. The free electrons' damping isn't calculated, but taken as 0.1 eV. The transitions between bands are smeared by 0.1 eV, and their lifetimes, which would smooth peaks and dips, are left out.", "A reflectance is a flat surface's at normal incidence, and the colour is that of its mirror reflection in daylight. They and ε are means over polarisations. The film is free-standing and has that mean ε, and the sunlight is AM1.5G. The sphere is far smaller than the wavelength, and a value for a range is a mean over photon energy.", "These are the figures of the magnetic order that is given, and can change much with that order. The plasma energy and colour can be far off if the moments are false.", "The lowest plasmon is taken as the first energy at which ε₁ rises through zero with an ε₂ under 2, or under 5 if that zero is sharp. The strongest peak of energy loss can lie far higher. Over 8 eV ε₁ often grazes zero, so the plasmon can be many eV wide, and another zero could have counted. Its energy hasn't been tested against measurement.", "The remaining notes are on the crystal's structure and ground state.", "r²SCAN puts the magnetic metals Cr, Fe and Co too low in energy beside many of their compounds, so one that has been made can seem unstable, most of all where that element is among its competing phases.", "r²SCAN can give a metal moments that are too large, or that the real one lacks, and can choose the wrong order."], "structure": {"cell": {"a": 3.11, "c": 6.249}, "sites": [["Nb", "2g", 0, 0, 0.2544], ["V", "1c", 0.5, 0.5, 0], ["Fe", "1d", 0.5, 0.5, 0.5]], "relaxed_in": "r²SCAN", "starting_structure": "a calculated one from the Alexandria database"}, "values": {"unscreened_plasma_energy_of_free_electrons_eV": 5.87, "least_unscreened_plasma_energy_over_polarisations_eV": 5.41, "polarisation_of_plasmon_and_onset": "across c", "lowest_plasmon_eV": 10.96, "interband_onset_eV": null, "reflectance_percent": {"450 nm": 57, "550 nm": 58, "633 nm": 58, "650 nm": 58}, "permittivity_at_633_nm": {"ε1": 0.9, "ε2": 27}, "interband_ε2": {"0.5 eV": 64, "0.75 eV": 53, "1 eV": 43, "1.25 eV": 39, "1.5 eV": 33, "2 eV": 27, "3 eV": 21, "5 eV": 13}, "colour_CIELAB": {"L*": 81, "a*": 0, "b*": 0, "C*": 1}, "sunlight_absorbed_by_an_opaque_piece_percent": 36, "daylight_through_a_10_nm_film_percent": 16, "width_of_hyperbolic_range_eV": 0.0, "absorption_of_a_small_sphere_in_water_um2_per_um3": {"400 to 700 nm": 11, "700 to 1350 nm": 4.0}, "mean_interband_ε2_from_800_to_2500_nm": 45}, "ground_state": {"method": "r²SCAN", "program": "dft", "energy_above_hull_meV_per_atom": 81, "magnetic_order": "ferrimagnetic"}, "notes_on_the_results": {"notes": ["The free electrons' plasma energy is 5.87 eV (6.1 across c and 5.4 along c). The plasmon is given for light polarised across c, where the crystal conducts best. That polarisation's ε₁ first rises through zero at 2.06 eV, but with an ε₂ of 25 that is too damped to count as a plasmon. The lowest zero that is sharp, or has little loss, is the plasmon at 10.96 eV.", "For light polarised across c, the ε₂ of the transitions between bands is already over 1 at 0.3 eV, the lowest energy that is looked at, so no onset is given. A clear window, in which it stays under 1 just above the plasmon, is looked for only where the plasmon lies under 5 eV.", "At 633 nm, by axis, ε is −1.2 + 25i across c and 5.1 + 30i along c.", "The absorption of a small sphere of it in water has no strong, clear peak between 0.5 and 5 eV, but rises to 32 μm² per μm³ by 5 eV. The sphere's plasmon needs ε₁ near −3.5 and a small ε₂.", "From 1.70 eV to 2.05 eV, ε₁ is negative for one polarisation and positive for another, and that is the widest of several such stretches. But to count as hyperbolic it has to be larger in size than ε₂ in both, and no such range is 0.05 eV wide. Within that stretch it comes nearest at 1.83 eV, where ε is −3.1 + 25i across c and 3.2 + 28i along c."]}, "run_times": {"this_property": ["r²SCAN single point with independent-particle optics (4 atoms, 3,468 k-points, 1,734-point k-mesh for the optics, 69 bands, k·p interpolation between the k-points, spin-polarised): 1.7 min on 4 vCPUs (AMD EPYC)."]}}